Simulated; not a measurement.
{"formula": "Zr2SbP", "space_group": "P6_3/mmc", "property": "electric field gradients and quadrupole couplings", "method": {"name": "r²SCAN", "program": "dft", "known_error": "In our tests on 74 crystals, 83 quadrupole couplings of various elements lay typically 10% from the measured ones, and within 25% four times in five, though small ones can be far off."}, "notes": ["The gradients are for atoms at rest. Vzz is the tensor's principal value of largest size. A coupling is the size of eQVzz/h, for the isotope's tabulated quadrupole moment Q (Stone, IAEA, INDC(NDS)-0833, 2021).", "Spin–orbit coupling is left out, which can move the gradients at and beside Sb. In our tests it moved some heavy elements' by next to nothing, and Bi's in Bi₂Se₃ by over half."], "caution": "Some of these results are doubtful; see the notes after them.", "structure": {"cell": {"a": 3.843, "c": 13.326}, "sites": [["Zr", "4f", "1/3", "2/3", 0.6029], ["Sb", "2c", "1/3", "2/3", 0.25], ["P", "2a", 0, 0, 0]], "relaxed_in": "r²SCAN", "starting_structure": "a calculated one from the Materials Project"}, "values": {"sites": {"Zr": {"Vzz_1e21_V_per_m2": -1.93, "asymmetry": 0.0, "isotope": "91Zr", "quadrupole_coupling_size_MHz": 8.2, "highest_NQR_line_MHz": 2.46}, "Sb": {"Vzz_1e21_V_per_m2": -5.01, "asymmetry": 0.0, "Vzz_axis": "along c", "isotope": "121Sb", "quadrupole_coupling_size_MHz": 65.7, "highest_NQR_line_MHz": 19.7}, "P": {"Vzz_1e21_V_per_m2": 0.49, "asymmetry": 0.0}}}, "ground_state": {"method": "r²SCAN", "program": "dft", "energy_above_hull_meV_per_atom": 0, "magnetic_order": "none"}, "notes_on_the_results": {"notes": ["By Löwdin's projections, Sb's p orbital along the axis of Vzz holds 1.29 electrons, and the two across it 1.22 each on average. These counts move charge from anions to cations, so they compare only between sites with like neighbours, and to about 0.03 electron. So small an imbalance says little about the gradient.", "At Zr and P, a coarser mesh of k-points may change the gradient by up to a quarter, or by 0.04 × 10²¹ V/m² where it is small."]}, "run_times": {"this_property": ["r²SCAN single point with electric field gradients (8 atoms, 3,087 k-points): 12 s on 16 vCPUs (AMD EPYC).", "r²SCAN single point with electric field gradients (8 atoms, 1,445 k-points): 11 s on 4 vCPUs (AMD EPYC).", "r²SCAN single point (8 atoms, 676 k-points): 8 s on 4 vCPUs (AMD EPYC).", "Together these used 4.5 vCPU-minutes."]}}